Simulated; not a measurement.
{"formula": "Ba3Zn2In3", "space_group": "C2/m", "property": "orbital make-up of the electronic states", "method": {"name": "r²SCAN, with Löwdin's projections of the states", "program": "our DFT code", "known_error": "In our tests on 61 crystals, our DFT code and VASP agreed within 0.05 eV on a centre and 1 point on a share nine times in ten, but another choice of orbitals often changes a share by 10 to 60% of itself, and typically moves a centre by 0.1 eV, or by 0.3 for an early metal's d and 0.7 for a metal's p."}, "notes": ["Our DFT code projects the states on free atoms' orbitals, made orthogonal by Löwdin's method, and our own script averages over energy, so counts and shares are approximate.", "A shell's centre is the mean energy of the middle 80% of its filled states, over all its element's atoms, and its marks are the means around their 10% and 90% points. Its count includes its share of the bonds, so a formally empty shell has one too.", "In our tests against measurement (in arXiv:1505.05245 and arXiv:2007.11150), r²SCAN put the d states of Zn and Cd 1.6 to 3.2 eV too high.", "Energies are from the Fermi level, and states are counted down to −17 eV. A shell may have gaps between its marks, so its centre is a mean and needn't be a level. Weight in a distant band can pull a mark far out, and the centre too.", "Densities of states are of both spins, and are converged to about 5%, except beside narrow peaks and in dips. Those at the Fermi level are averaged over about 0.1 eV, so beside a steep edge they take in its tail.", "The rest of the states lies in shells that aren't named, such as most elements' outer s, or in no orbital, as between the atoms. Most metals' empty p shells aren't projected on, so their neighbours' counts and shares take in part of that weight.", "The empty d shell of Ba is projected on for the shares, and not for the counts.", "The d shell of Ba is wide enough to take in part of the neighbours' states, so its weight at the Fermi level can be too high.", "These states are calculated without spin–orbit coupling, which would split Ba 5p and In 5p."], "values": {"filled_shells": {"Ba 5p": {"electrons_per_atom": 6.0, "centre_eV": -14.14, "lower_mark_eV": -14.4, "upper_mark_eV": -14.0}, "Zn 3d": {"electrons_per_atom": 10.0, "centre_eV": -7.51, "lower_mark_eV": -7.9, "upper_mark_eV": -7.2}, "In 5s": {"electrons_per_atom": 1.7, "centre_eV": -5.06, "lower_mark_eV": -7.2, "upper_mark_eV": -2.6}, "In 5p": {"electrons_per_atom": 2.9, "centre_eV": -1.44, "lower_mark_eV": -5.5, "upper_mark_eV": -0.3}}, "states_at_the_fermi_level_per_eV_per_atom": 0.51, "mean_states_per_eV_per_atom_in_ranges_from_the_fermi_level": {"−1.5 to 0 eV": 0.66, "−0.3 to 0 eV": 0.55, "0 to 0.3 eV": 0.48, "0 to 1.5 eV": 0.64}, "shares_at_the_fermi_level_percent": {"In 5p": 43, "Ba 5d": 41, "In 5s": 2, "the rest": 14}, "states_at_the_fermi_level_per_eV_per_atom_of_its_element": {"Ba 5d": 0.56, "Zn 3d": 0.007, "In 5s": 0.032, "In 5p": 0.58}}, "structure": {"cell": {"a": 19.746, "b": 4.459, "c": 6.115, "beta": 97.64}, "sites": [["Ba", "2a", 0, 0, 0], ["Ba", "4i", 0.1506, 0, 0.555], ["Zn", "4i", 0.2297, 0, 0.0842], ["In", "2d", 0, 0.5, 0.5], ["In", "4i", 0.3546, 0, 0.9321]], "relaxed_in": "r²SCAN", "starting_structure": "a calculated one from the Alexandria database"}, "ground_state": {"method": "r²SCAN", "program": "our DFT code", "energy_above_hull_meV_per_atom": 67, "magnetic_order": "none"}, "notes_on_the_results": {"notes": ["Within 1.5 eV of the Fermi level the density of states, per eV and atom and averaged over about 0.1 eV, is highest (0.89) at +0.95 eV. Within 1.5 eV of the Fermi level it is lowest (0.48) at +0.15 eV.", "The remaining notes are on the crystal's structure and ground state.", "Another structure of this formula, one from Alexandria in space group Cmcm, lies 25 meV per atom below the crystal."]}, "run_times": {"this_property": ["Our DFT code, r²SCAN single point with density of states, 2 runs (8 atoms, 384 k-points, 2,475-point k-mesh for the density of states): 1.9 to 2.2 min each on 16 vCPUs (Intel Xeon).", "Of these, the runs added for the analysis of the shells (methods run: r²SCAN) used 35 vCPU-minutes.", "Of these, the runs added for the analysis of the Fermi level (methods run: r²SCAN) used 31 vCPU-minutes.", "A calculation may also rest on runs that weren't added for it."]}}